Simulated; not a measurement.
{"formula": "AgCrSnSe3", "space_group": "Cmcm", "property": "electric field gradients and quadrupole couplings", "method": {"name": "r²SCAN", "program": "dft", "known_error": "In our tests on 74 crystals, none a known magnet or with a U, 83 quadrupole couplings lay typically 10% from the measured ones, but small ones can be far off, and in four salts with nearly degenerate d orbitals Fe's Mössbauer splittings were mostly 1.6 to 3 times too large."}, "notes": ["The gradients are for atoms at rest. Vzz is the tensor's principal value of largest size. A coupling is the size of eQVzz/h, for the isotope's tabulated quadrupole moment Q (Stone, IAEA, INDC(NDS)-0833, 2021). A site's number counts its element's sites in the structure's order.", "Spin–orbit coupling is left out, which can move the gradients at and beside Sn. In our tests it moved some heavy elements' by next to nothing, and Bi's in Bi₂Se₃ by over half.", "The gradients are those of the magnetic state, whose order, uneven filling of the orbitals or slight distortion can give a site a gradient or an asymmetry that the structure's symmetry forbids. Where it makes a site's atoms differ, the largest is given. An NQR line leaves out the hyperfine field of that order, which would split it.", "The remaining notes are on the crystal's structure and ground state.", "r²SCAN can choose the wrong magnetic order, or give one to a crystal that really has none."], "caution": "The crystal's structure or ground state is in some doubt; see the notes after the results.", "structure": {"cell": {"a": 3.771, "b": 14.63, "c": 10.288}, "sites": [["Ag", "4c", 0, 0.3225, 0.25], ["Cr", "4a", 0, 0, 0], ["Sn", "4c", 0, 0.6703, 0.25], ["Se", "4c", 0, 0.0372, 0.25], ["Se", "8f", 0, 0.3835, 0.0194]], "relaxed_in": "r²SCAN", "starting_structure": "a calculated one from the Open Quantum Materials Database"}, "values": {"sites": {"Ag": {"Vzz_1e21_V_per_m2": -14.9, "asymmetry": 0.05}, "Cr": {"Vzz_1e21_V_per_m2": 5.43, "asymmetry": 0.19, "Vzz_axis": "towards a neighbouring Se", "isotope": "53Cr", "quadrupole_coupling_size_MHz": 19.7, "highest_NQR_line_MHz": 9.91}, "Sn": {"Vzz_1e21_V_per_m2": -14.7, "asymmetry": 0.27}, "Se1": {"Vzz_1e21_V_per_m2": 4.24, "asymmetry": 0.21}, "Se2": {"Vzz_1e21_V_per_m2": 5.89, "asymmetry": 0.24}}}, "ground_state": {"method": "r²SCAN", "program": "dft", "energy_above_hull_meV_per_atom": 56, "magnetic_order": "antiferromagnetic"}, "notes_on_the_results": {"notes": ["By Löwdin's projections, Cr's d orbitals hold 4.69 electrons, and dxy + dx²−y² − (dxz + dyz)/2 − dz² is +0.13, with z along the axis of Vzz. These counts move charge from anions to cations, so they compare only between sites with like neighbours, and to about 0.03 electron. A positive imbalance makes Vzz more positive, but uneven p orbitals, which aren't counted, often outweigh it.", "The remaining notes are on the crystal's structure and ground state.", "Without a U, the gap in r²SCAN of a compound with moments on an open d shell can be several times too narrow."]}, "run_times": {"this_property": ["r²SCAN single point with electric field gradients (24 atoms, 216 k-points, spin-polarised): 2.1 min on 16 vCPUs (AMD EPYC).", "r²SCAN single point (24 atoms, 216 k-points, spin-polarised): 2.4 min on 16 vCPUs (AMD EPYC).", "Together these used 72 vCPU-minutes."]}}